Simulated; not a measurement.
{"formula": "SrMnPu2N4", "space_group": "Cmcm", "property": "magnetic ground state among collinear orders", "method": {"name": "r²SCAN", "program": "dft", "known_error": "On compounds of Ce, Yb and the actinides in our tests, it told rightly whether a magnet has a net moment or is an antiferromagnet in 29 of 41, and gave moments to 30 of 43 that have no magnetic order."}, "notes": ["The moments are spins alone, and a site's is that within a sphere whose radius is about 0.4 of its atom's shortest bond.", "A label such as N2 counts that element's sites, in the structure's order.", "The values with spin–orbit coupling rest on a further run, with no atom moved and the spins started along c. All the others leave it out. A small change in an actinide's spin doesn't show that the coupling matters little.", "A partly filled 5f shell has several states in r²SCAN, and a calculation can end in one that is up to 0.1 eV per atom above the lowest, with another gap and another ranking of the magnetic orders.", "The moments on plutonium are the spins alone, without the orbital moment, which opposes the spin and is usually as large or larger. The real moments on plutonium, and their order, may be quite different, or they may vanish.", "The fillings of the 5f orbitals in these states weren't compared, so some of the difference between them may not be a coupling of the spins.", "r²SCAN puts the filled 5f levels of plutonium too high and the empty ones too low, so the real gap may be much wider than r²SCAN's."], "caution": "Some of these results are doubtful; see the notes after them.", "values": {"magnetic_order": "antiferromagnetic", "kind_of_order_is_decided_in_this_method": true, "net_moment_μB_per_formula_unit": 0.0, "site_moments_μB": {"Mn": [3.06, -3.06], "Pu": [3.71, -3.71], "N2": [0.1, -0.1], "N3": [0.07, -0.07]}, "with_spin_orbit": {"sizes_of_spin_moments_μB": {"Mn": 3.06, "Pu": 3.51}}, "without_it_on_the_same_k_points": {"sizes_of_spin_moments_μB": {"Mn": 3.06, "Pu": 3.71}}, "list_of_orders": [{"order": "the ground state's order (spins opposed in half of the Mn–Pu pairs at 3.00 Å, none of the Pu–Pu pairs at 3.29 Å, half at 3.52 Å, all at 3.53 Å, none of the Mn–Pu pairs at 4.21 Å, none of the Pu–Pu pairs at 4.76 Å and all at 4.83 Å)", "energy_meV_per_magnetic_atom": -44}, {"order": "spins opposed in half of the Mn–Pu pairs at 3.00 Å, all of the Pu–Pu pairs at 3.29 Å, half at 3.52 Å, all at 3.53 Å, none of the Mn–Pu pairs at 4.21 Å, none of the Pu–Pu pairs at 4.76 Å and none at 4.83 Å", "energy_meV_per_magnetic_atom": -30}, {"order": "spins opposed in none of the Mn–Pu pairs at 3.00 Å, all of the Pu–Pu pairs at 3.29 Å, none at 3.52 Å, none at 3.53 Å, none of the Mn–Pu pairs at 4.21 Å, none of the Pu–Pu pairs at 4.76 Å and all at 4.83 Å", "energy_meV_per_magnetic_atom": -3.6}, {"order": "parallel spins", "energy_meV_per_magnetic_atom": 0}, {"order": "Mn opposed to Pu (spins opposed in all of the Mn–Pu pairs at 3.00 Å, none of the Pu–Pu pairs at 3.29 Å, none at 3.52 Å, none at 3.53 Å, all of the Mn–Pu pairs at 4.21 Å, none of the Pu–Pu pairs at 4.76 Å and none at 4.83 Å)", "energy_meV_per_magnetic_atom": 167}]}, "structure": {"cell": {"a": 3.522, "b": 11.741, "c": 11.738}, "sites": [["Sr", "4c", 0, 0.0962, 0.25], ["Mn", "4c", 0, 0.8294, 0.25], ["Pu", "8f", 0, 0.3688, 0.0499], ["N", "4a", 0, 0, 0], ["N", "4c", 0, 0.4184, 0.25], ["N", "8f", 0, 0.2581, 0.6099]], "relaxed_in": "r²SCAN", "starting_structure": "a calculated one from the Alexandria database"}, "ground_state": {"method": "r²SCAN", "program": "dft", "energy_above_hull_meV_per_atom": 46}, "notes_on_the_results": {"notes": ["By their coarse meshes of k-points, the list's energies can be several meV off.", "Spins are opposed in half of the Mn–Pu pairs at 2.97 Å and in none of the Pu–Pu pairs at 3.30 Å. The pairs that N bridges at over 140° are Mn–N–Pu at 4.22 Å (177°), all parallel; Pu–N–Pu at 4.70 Å (152°), all parallel; and Pu–N–Pu at 4.82 Å (180°), all opposed.", "This is the lowest state found from 22 collinear starts. The list's distances and energies, per Mn or Pu atom, are from rougher runs with fewer k-points, on the structure to which parallel spins first relaxed. With the two compared states relaxed and with the full k-points, this state lies 44 meV per Mn or Pu atom below parallel spins. The list leaves out further states, from +17.3 up. In the list, the states at −3.6, 0 and +167 are metals.", "Parallel spins gain 8.4 meV per Mn or Pu atom by a distortion that changes the crystal's symmetry, to which an opposed order led, and the comparison allows for that. Much of that gain may come from another filling of the f orbitals, and not from the atoms' moves.", "In its magnetic order, a distortion shifts atoms by up to 0.03 Å, which is averaged out in the structure that is given. Before that averaging, Mn has 4 N (2 at 1.94, 1 at 2.01 and 1 at 2.08 Å).", "The ground state's band edges weren't searched for again with spin–orbit coupling, so its gap with that may be too wide."]}}